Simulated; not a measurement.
{"formula": "LiNi2AtO6", "space_group": "R3", "property": "effective masses", "method": {"name": "r²SCAN+U without spin–orbit coupling or phonons, as the bare bands' conductivity masses, averaged over each edge's carriers at 300 K", "program": "The DFT code and BoltzTraP2 26.3.1"}, "notes": ["A carrier's mass is the harmonic mean over directions.", "The distance to the next band is the least at one k-point, among the states within 0.1 eV of the edge.", "A density-of-states mass is that of one band with both spins which would hold as many carriers.", "Spin–orbit coupling on its heavy atoms can change the masses markedly.", "The moments are held in their order, which a real crystal may have lost at 300 K. Another order, even of nearly the same energy, can halve or double a heavy mass.", "These masses can depend strongly on the U, and with the same U two codes differed by a quarter in one of our tests. Real carriers in such a crystal may hop as small polarons, which are left out.", "Coordinates of k are in the reciprocal axes of the conventional cell.", "The remaining notes are on the crystal's structure and ground state.", "Nearly all the compounds of At from which the hull is built are copies of like elements' compounds, so a missing competing phase is likelier than usual.", "Spin–orbit coupling, left out unless a result names it, is strong in At. In our r²SCAN tests it raised four astatides' formation energies by 0.2 eV per At atom, lowered KAtF₄'s by as much, and narrowed the astatides' gaps by up to 0.9 eV.", "In our tests on oxides of divalent Mn or Ni, the gap in r²SCAN with a U was mostly too narrow, by up to 1.8 eV.", "r²SCAN+U can choose the wrong magnetic order, or give one to a crystal that really has none."], "caution": "Some of these results are doubtful; see the notes after them.", "structure": {"cell": {"a": 5.193, "c": 14.14}, "sites": [["Li", "3a", 0, 0, 0], ["Ni", "3a", 0, 0, 0.213], ["Ni", "3a", 0, 0, 0.7213], ["At", "3a", 0, 0, 0.523], ["O", "9b", 0.0051, 0.3171, 0.1213], ["O", "9b", 0.0445, 0.6822, 0.2827]], "relaxed_in": "r²SCAN+U (U = 2.4 eV on Ni)", "starting_structure": "a guess, made by putting other elements into another crystal's structure, with its cell estimated from like compounds, by learned potentials and a fit to DFT's volumes"}, "values": {"electron_mass_mₑ": 0.61, "electron_masses_by_direction_mₑ": {"in the ab plane": 0.61, "along c": 0.62}, "electron_density_of_states_mass_mₑ": 0.45, "effective_density_of_conduction_states_at_300_K_per_cm3": 7.6e+18, "conduction_bottom_at": "Γ", "distance_to_the_next_conduction_band_of_its_spin_eV": 3.21, "distance_to_the_conduction_bottom_of_the_other_spin_eV": 0.02, "hole_mass_mₑ": 10, "hole_masses_by_direction_mₑ": {"in the ab plane": 8.8, "along c": 14}, "hole_density_of_states_mass_mₑ": 14, "effective_density_of_valence_states_at_300_K_per_cm3": 1.3e+21, "valence_top_at": "near k = (0.35, 0.15, 0.35)", "distance_to_the_next_valence_band_of_its_spin_eV": 0.0, "distance_to_the_valence_top_of_the_other_spin_eV": 0.09}, "ground_state": {"method": "r²SCAN+U", "program": "dft", "energy_above_hull_meV_per_atom": 83, "magnetic_order": "ferrimagnetic"}, "notes_on_the_results": {"notes": ["The gap of these bands, 0.75 eV, is well under HSE06's, 1.67, but HSE06 can overstate the gaps of such compounds, so either may be the nearer.", "The remaining notes are on the crystal's structure and ground state.", "Its opposed Ni moments are equal, as in an antiferromagnet, and it counts as ferrimagnetic only because no symmetry relates their sites."], "on_the_method": {"known_error": "We have no test on magnets or on bands as narrow as its holes', whose masses depend strongly on the functional and the U, and whose real carriers often hop as small polarons."}}, "run_times": {"this_property": ["r²SCAN+U single point with band energies, 5 runs (10 atoms, 7×7×7 k-mesh, spin-polarised): from 27 s (bands at 78 k-points) to 65 s (bands at 320 k-points) on 16 vCPUs (Intel Xeon), summing to 4.1 min.", "r²SCAN+U single point with band energies (10 atoms, 7×7×7 k-mesh, bands at 1 k-point, spin-polarised): 1.7 min on 4 vCPUs (Intel Xeon).", "BoltzTraP2, band interpolation and Boltzmann transport (10 atoms, 6 bands, 574 irreducible k-points): 10 s on 4 vCPUs (AMD EPYC).", "Together these used 73 vCPU-minutes."]}}